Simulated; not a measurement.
{"formula": "MgIr2Zn3Si2", "space_group": "P3m1", "property": "optical response and colour of a metal", "method": {"name": "r²SCAN", "program": "dft", "known_error": "In our tests on 21 metals, its reflectance near 633 nm missed the measured one by 4 percentage points in the median, but by 19 to 28 in copper, TiN and AuAl₂, and in an earlier test by 38 in VN."}, "notes": ["The spectrum is that of independent particles, without local fields or spin–orbit coupling. The free electrons' damping isn't calculated, but taken as 0.1 eV. The transitions between bands are smeared by 0.1 eV, and their lifetimes, which would smooth peaks and dips, are left out.", "A reflectance is a flat surface's at normal incidence, and the colour is that of its mirror reflection in daylight. They and ε are means over polarisations. The film is free-standing and has that mean ε, and the sunlight is AM1.5G. The sphere is far smaller than the wavelength, and a value for a range is a mean over photon energy. The dip is the lowest clear local minimum from 390 to 750 nm, and its place is only rough.", "The lowest plasmon is taken as the first energy at which ε₁ rises through zero with an ε₂ under 2, or under 5 if that zero is sharp. The strongest peak of energy loss can lie far higher. Over 8 eV ε₁ often grazes zero, so the plasmon can be many eV wide, and another zero could have counted. Its energy hasn't been tested against measurement."], "values": {"unscreened_plasma_energy_of_free_electrons_eV": 5.5, "least_unscreened_plasma_energy_over_polarisations_eV": 1.59, "polarisation_of_plasmon_and_onset": "across c", "lowest_plasmon_eV": 17.91, "interband_onset_eV": null, "reflectance_percent": {"450 nm": 41, "550 nm": 44, "633 nm": 44, "650 nm": 44}, "permittivity_at_633_nm": {"ε1": 4.7, "ε2": 11}, "dip_in_reflectance": {"wavelength_nm": 450, "reflectance_percent": 41}, "interband_ε2": {"0.5 eV": 9.8, "0.75 eV": 13, "1 eV": 6.7, "1.25 eV": 7.3, "1.5 eV": 9.5, "2 eV": 11, "3 eV": 14, "5 eV": 9.8}, "colour_CIELAB": {"L*": 72, "a*": 0, "b*": 2, "C*": 2}, "sunlight_absorbed_by_an_opaque_piece_percent": 50, "daylight_through_a_10_nm_film_percent": 37, "width_of_hyperbolic_range_eV": 0.43, "absorption_of_a_small_sphere_in_water_um2_per_um3": {"400 to 700 nm": 13, "700 to 1350 nm": 6.1}, "mean_interband_ε2_from_800_to_2500_nm": 9.2}, "structure": {"cell": {"a": 4.075, "c": 8.384}, "sites": [["Mg", "1a", 0, 0, 0], ["Ir", "1a", 0, 0, 0.3288], ["Ir", "1b", "1/3", "2/3", 0.8216], ["Zn", "1a", 0, 0, 0.6454], ["Zn", "1b", "1/3", "2/3", 0.1592], ["Zn", "1b", "1/3", "2/3", 0.5028], ["Si", "1c", "2/3", "1/3", 0.3219], ["Si", "1c", "2/3", "1/3", 0.8159]], "relaxed_in": "r²SCAN", "starting_structure": "a calculated one from the Open Quantum Materials Database"}, "ground_state": {"method": "r²SCAN", "program": "dft", "energy_above_hull_meV_per_atom": 0, "magnetic_order": "none"}, "notes_on_the_results": {"notes": ["The free electrons' plasma energy is 5.50 eV (6.6 across c and 1.6 along c). The plasmon is given for light polarised across c, where the crystal conducts best. That polarisation's ε₁ first rises through zero at 1.75 eV, but with an ε₂ of 14 that is too damped to count as a plasmon. The lowest zero that is sharp, or has little loss, is the plasmon at 17.91 eV.", "Up to 8 eV, the mean ε₂ of the transitions between bands has local peaks of 13 at 0.7 eV, 14 at 3.0 eV, 13 at 3.8 eV and 12 at 5.6 eV. For light polarised across c, the ε₂ of the transitions between bands is already over 1 at 0.3 eV, the lowest energy that is looked at, so no onset is given. A clear window, in which it stays under 1 just above the plasmon, is looked for only where the plasmon lies under 5 eV.", "At 633 nm, by axis, ε is 0.14 + 15i across c and 14 + 3.0i along c. Depending on the polarisation, it reflects 49% across c and 34% along c, a contrast of 15 points.", "Between 0.5 and 5 eV, a small sphere of it in water absorbs with its most prominent peak at 4.16 eV, where its cross-section for each volume is 41 μm² per μm³ and ε is 1.0 + 6.6i for the polarisation that absorbs most. The sphere's plasmon needs ε₁ near −3.5 and a small ε₂.", "From 0.77 eV to 1.20 eV the crystal is hyperbolic: ε₁ is negative for one polarisation and positive for another, and in both larger in size than ε₂. The loss matters least at 1.00 eV, where ε is −29 + 13i across c and 7.1 + 3.1i along c. Its lower end is set by the positive ε₁, and just beyond it ε is 5.2 + 5.3i along c. Its upper end is set by the negative ε₁, and just beyond it ε is −12 + 12i across c."]}, "run_times": {"this_property": ["r²SCAN single point with independent-particle optics (8 atoms, 576 k-points, 93 bands, k·p interpolation between the k-points): 71 s on 4 vCPUs (AMD EPYC)."]}}